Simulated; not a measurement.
{"formula": "Ca2YPt2", "space_group": "P4/mbm", "property": "Bader charges", "method": {"name": "r²SCAN, with Bader's analysis of the density", "program": "our DFT code", "known_error": "In our tests on over 100 crystals, our DFT code's and VASP's mean charges of an element differed by 0.01 e in the median, and by about 0.3 e at most, in perchlorates, where our DFT code's match a calculation with all the electrons."}, "notes": ["A Bader charge is not an oxidation state: in a salt it's usually smaller, and in an alloy it also counts how the atoms share the space.", "Our own script averages the atoms' charges, and gives any maximum of the density on a bond between two like atoms of a non-metal or metalloid to those atoms.", "Electrons between the atoms, as in an electride, count as an atom's unless the density has a maximum there.", "The values leave out spin–orbit coupling."], "values": {"mean_charges_e": {"Ca": 1.33, "Y": 1.03, "Pt": -1.85}, "mean_basin_volumes_Å3": {"Ca": 14.3, "Y": 24.4, "Pt": 34.2}}, "structure": {"cell": {"a": 7.428, "c": 4.4}, "sites": [["Ca", "4g", 0.1653, 0.6653, 0], ["Y", "2b", 0, 0, 0.5], ["Pt", "4h", 0.369, 0.869, 0.5]], "relaxed_in": "r²SCAN", "starting_structure": "a calculated one from the Alexandria database"}, "ground_state": {"method": "r²SCAN", "program": "our DFT code", "energy_above_hull_meV_per_atom": 96, "magnetic_order": "none"}, "run_times": {"this_property": ["Our DFT code, r²SCAN single point with Bader charges (10 atoms, 350 k-points): 27 s on 4 vCPUs (Intel Xeon)."]}}